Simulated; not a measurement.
{"formula": "LiPu2Nb3N6", "space_group": "C2/m", "property": "effective masses", "method": {"name": "r²SCAN without spin–orbit coupling or phonons, as the bare bands' conductivity masses, averaged over each edge's carriers at 300 K", "program": "The DFT code and BoltzTraP2 26.3.1", "known_error": "Our tests don't cover masses that fail their checks, or that are from a gap under 0.1 eV."}, "notes": ["Carrier masses, by BoltzTraP2 on the DFT code's bands in r²SCAN without spin–orbit coupling, whose gap is 0.08 eV. They are averaged over the carriers in all of a band edge's valleys at 300 K, with one relaxation time. The figures in these notes are only a guide, and aren't given as values.", "In reality an actinide's 5f bands are much changed by spin–orbit coupling and by correlation, which are left out, so the figures for any edge that is made of them are only a rough guide.", "The remaining notes are on the crystal's structure and ground state.", "A partly filled 5f shell has several states in r²SCAN, and a calculation can end in one that is up to 0.1 eV per atom above the lowest, with another gap and another ranking of the magnetic orders. In our tests, r²SCAN's volumes for metals with moments on plutonium ran from 6% too small to 10% too large.", "The ground state's moments on plutonium are the spins alone, without the orbital moments that spin–orbit coupling brings. The real moments on plutonium, and their order, may be quite different, and in many such metals they vanish.", "r²SCAN puts the filled 5f levels of plutonium too high and the empty ones too low, so the real gap may be much wider than r²SCAN's.", "The ground state's two gaps alone don't show whether spin–orbit coupling has inverted the bands.", "r²SCAN can choose the wrong magnetic order, or give one to a crystal that really has none."], "caution": "Some of these results are doubtful; see the notes after them.", "structure": {"cell": {"a": 14.279, "b": 3.201, "c": 6.502, "beta": 104.95}, "sites": [["Li", "2a", 0, 0, 0], ["Pu", "4i", 0.3414, 0, 0.6817], ["Nb", "2c", 0, 0, 0.5], ["Nb", "4i", 0.3475, 0, 0.1819], ["N", "4i", 0.1636, 0, 0.5998], ["N", "4i", 0.1673, 0, 0.0566], ["N", "4i", 0.4929, 0, 0.2557]], "relaxed_in": "r²SCAN", "starting_structure": "a calculated one from the Alexandria database"}, "values": {"electron_mass_mₑ": null, "hole_mass_mₑ": null}, "ground_state": {"method": "r²SCAN", "program": "dft", "energy_above_hull_meV_per_atom": 42, "magnetic_order": "antiferromagnetic"}, "notes_on_the_results": {"notes": ["Electrons: 1.87 mₑ along b, 2.78 at 13° from the normal to the ab plane and 4.80 at 13° from a, with a harmonic mean of 2.72. Their density-of-states mass, with all bands and valleys, is 6.36 mₑ. At the edge's own wavevector, the next band of its spin lies 0.20 eV higher. Among the states within 0.1 eV of the edge, that vertical distance falls to zero.", "Holes: 0.75 mₑ along b, 3.32 at 16° from the normal to the ab plane and 7.50 at 16° from a, with a harmonic mean of 1.70. Their density-of-states mass, with all bands and valleys, is 2.84 mₑ. At the edge's own wavevector, the next band of its spin lies 0.28 eV lower. Among the states within 0.1 eV of the edge, that vertical distance falls to about 0.02 eV.", "The magnetic cell is twice as large as the crystal's primitive cell. That folds the bands, so the next band can be the same one, brought from another wavevector.", "With a gap under 0.1 eV the masses are unsure, since a slight error in the levels could close it, or change a light mass greatly.", "The remaining notes are on the crystal's structure and ground state.", "Against the structure on which the magnetic orders were first compared, the lowest one's relaxation strains the crystal by up to 1.6% and shifts atoms by up to 0.10 Å."]}, "run_times": {"this_property": ["r²SCAN single point with band energies, 7 runs (24 atoms, 324 k-points, spin-polarised): from 94 s (bands at 14 k-points) to 4.4 min (bands at 285 k-points) on 16 vCPUs (Intel Xeon), summing to 18 min.", "BoltzTraP2, band interpolation and Boltzmann transport (24 atoms, 20 bands, 589 irreducible k-points): 35 s on 4 vCPUs (AMD EPYC).", "Together these used 4.8 vCPU-hours."]}}